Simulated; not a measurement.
{"formula": "C12H16N2O5", "space_group": "P-1", "property": "orbital make-up of the electronic states", "method": {"name": "r²SCAN+rVV10, with Löwdin's projections of the states", "program": "our DFT code", "known_error": "In our tests on 61 crystals, our DFT code and VASP agreed within 0.05 eV on a centre and 1 point on a share nine times in ten, but another choice of orbitals often changes a share by 10 to 60% of itself, and typically moves a centre by 0.1 eV, or by 0.3 for an early metal's d and 0.7 for a metal's p."}, "notes": ["Our DFT code projects the states on free atoms' orbitals, made orthogonal by Löwdin's method, and our own script averages over energy, so counts and shares are approximate.", "A shell's centre is the mean energy of the middle 80% of its filled states, over all its element's atoms, and its marks are the means around their 10% and 90% points. Its count includes its share of the bonds, so a formally empty shell has one too.", "Energies are from the valence-band top, and states are counted down to −12 eV. A shell may have gaps between its marks, so its centre is a mean and needn't be a level. Weight in a distant band can pull a mark far out, and the centre too.", "The shares of the highest filled and the lowest empty state are means over any states that are degenerate with them. Those within 0.3 eV can differ, since a flatter band nearby can outweigh that state.", "The rest of the states lies in shells that aren't named, such as most elements' outer s, or in no orbital, as between the atoms.", "The remaining notes are on the crystal's structure and ground state.", "In a crystal of molecules, the gap in r²SCAN+rVV10 was typically 35 to 45% narrower than by G₀W₀ in our tests."], "caution": "Some of these results are doubtful; see the notes after them.", "structure": {"cell": {"a": 4.905, "b": 5.129, "c": 23.793, "alpha": 91.39, "beta": 91.31, "gamma": 95.13}, "sites": [["C", "2i", 0.0514, 0.4329, 0.0988], ["C", "2i", 0.0636, 0.2411, 0.2932], ["C", "2i", 0.0609, 0.9013, 0.9807], ["C", "2i", 0.0867, 0.0111, 0.5271], ["C", "2i", 0.0772, 0.9779, 0.7978], ["C", "2i", 0.1122, 0.7757, 0.7538], ["C", "2i", 0.1394, 0.4082, 0.6698], ["C", "2i", 0.1486, 0.2179, 0.0626], ["C", "2i", 0.2361, 0.768, 0.5353], ["C", "2i", 0.3119, 0.5989, 0.7575], ["C", "2i", 0.3255, 0.4129, 0.7147], ["C", "2i", 0.4425, 0.7813, 0.5831], ["H", "2i", 0.0453, 0.959, 0.4372], ["H", "2i", 0.0888, 0.5998, 0.543], ["H", "2i", 0.1384, 0.7455, 0.0054], ["H", "2i", 0.1464, 0.2641, 0.6359], ["H", "2i", 0.1654, 0.6602, 0.1629], ["H", "2i", 0.2194, 0.1057, 0.2987], ["H", "2i", 0.2366, 0.9973, 0.9593], ["H", "2i", 0.2344, 0.184, 0.5264], ["H", "2i", 0.2191, 0.069, 0.0904], ["H", "2i", 0.272, 0.416, 0.3853], ["H", "2i", 0.2661, 0.194, 0.8621], ["H", "2i", 0.3341, 0.3026, 0.0424], ["H", "2i", 0.3386, 0.7135, 0.497], ["H", "2i", 0.4511, 0.6028, 0.7937], ["H", "2i", 0.4761, 0.9947, 0.8247], ["H", "2i", 0.4766, 0.2714, 0.7156], ["O", "2i", 0.1456, 0.9208, 0.199], ["O", "2i", 0.1587, 0.4619, 0.9101], ["O", "2i", 0.2236, 0.5022, 0.1415], ["O", "2i", 0.4063, 0.4202, 0.419], ["O", "2i", 0.4675, 0.9515, 0.6202], ["N", "2i", 0.0504, 0.4209, 0.334], ["N", "2i", 0.2862, 0.0457, 0.8334]], "relaxed_in": "r²SCAN+rVV10", "starting_structure": "a measured one from the Crystallography Open Database"}, "values": {"filled_shells": {"C 2p": {"electrons_per_atom": 2.7, "centre_eV": -4.81, "lower_mark_eV": -9.1, "upper_mark_eV": -1.5}, "H 1s": {"electrons_per_atom": 0.6, "centre_eV": -5.42, "lower_mark_eV": -9.8, "upper_mark_eV": -2.0}, "O 2p": {"electrons_per_atom": 4.7, "centre_eV": -3.53, "lower_mark_eV": -7.8, "upper_mark_eV": -0.7}, "N 2p": {"electrons_per_atom": 3.9, "centre_eV": -4.93, "lower_mark_eV": -10.0, "upper_mark_eV": -1.0}}, "shares_within_0.3_eV_of_the_valence_band_top_percent": {"O 2p": 82, "C 2p": 12, "H 1s": 2, "N 2p": 1, "the rest": 3}, "shares_within_0.3_eV_of_the_conduction_band_bottom_percent": {"C 2p": 74, "N 2p": 14, "O 2p": 7, "H 1s": 1, "the rest": 4}, "shares_of_the_highest_filled_state_percent": {"O 2p": 82, "C 2p": 13, "H 1s": 1, "N 2p": 1, "the rest": 3}, "shares_of_the_lowest_empty_state_percent": {"C 2p": 78, "N 2p": 10, "O 2p": 8, "H 1s": 1, "the rest": 4}}, "ground_state": {"method": "r²SCAN+rVV10", "program": "our DFT code", "energy_above_hull_meV_per_atom": 138, "magnetic_order": "none"}, "notes_on_the_results": {"notes": ["What a shell has below the lowest energy that is counted, as in the 2s bands of N, O and F, is left out, so its count can be short. That limit may run through a band here, so the marks and centres of N 2p may depend on it.", "The remaining notes are on the crystal's structure and ground state.", "Its volume ends 7% smaller than in the measured structure from which it began. The calculation leaves out thermal and zero-point expansion."]}, "run_times": {"this_property": ["Our DFT code, r²SCAN+rVV10 single point with density of states (70 atoms, 75 k-points, 396-point k-mesh for the density of states): 3.8 min on 16 vCPUs (Intel Xeon)."]}}